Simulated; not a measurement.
{"formula": "Cr3C2", "space_group": "Pnma", "property": "the elastic constants, and the bulk, shear and Young's moduli", "method": {"name": "small strains, starting from the crystal as relaxed in vdW-DF3-opt2", "program": "VASP 6.6.1", "run_in": "vdW-DF3-opt2", "as_run": ["VASP strained the relaxed crystal, in vdW-DF3-opt2."], "in_general": "The cell is strained slightly along each independent direction, its atoms are relaxed, and the elastic constants are read from the stresses, in the ground state's own method and magnetic order. The moduli are Hill's means for a dense polycrystal at 0 K. They say how a perfect crystal gives at first, and nothing of when it yields or breaks. Our DFT code, VASP or ABINIT gives the forces and stresses, and our own scripts fit the constants to them. Outside our DFT code they also relax the atoms, and they correct VASP's stress for its cutoff."}, "notes": ["VASP strained the relaxed crystal, in vdW-DF3-opt2."], "values": {"bulk_modulus_in_GPa": 334, "shear_modulus_in_GPa": 175, "Young's_modulus_in_GPa": 448}, "structure": {"cell": {"a": 5.452, "b": 2.778, "c": 11.398}, "sites": [["Cr", "4c", 0.0139, 0.25, 0.097], ["Cr", "4c", 0.1872, 0.25, 0.7263], ["Cr", "4c", 0.3679, 0.25, 0.9315], ["C", "4c", 0.0962, 0.25, 0.2971], ["C", "4c", 0.2394, 0.25, 0.5484]], "relaxed_in": "vdW-DF3-opt2", "starting_structure": "a measured one from the Crystallography Open Database"}, "notes_on_the_results": {"notes": ["Elastic constants in GPa (atoms relaxed under strains of about 2%, x along a and y in the plane of a and b): C₁₁ = 502, C₁₂ = 230, C₁₃ = 244, C₂₂ = 581, C₂₃ = 234, C₃₃ = 517, C₄₄ = 238, C₅₅ = 127, C₆₆ = 250.", "A polycrystal, by Hill's mean: bulk modulus 334 GPa, shear modulus 175 GPa, Young's modulus 448 GPa, Poisson's ratio 0.28."]}, "run_times": {"this_calculation": ["The learned potential PET-OMat, finite-difference Hessian to precondition DFT's relaxation, 6 runs (20 atoms): 12 to 13 s each on 4 vCPUs (AMD EPYC), summing to 74 s.", "VASP, vdW-DF3-opt2 relaxation in a fixed cell for the elastic constants, 6 runs (20 atoms, 1,155 k-points): from 76 min (3 steps) to 2.3 h (9 steps) on 32 vCPUs, summing to 11 h.", "Together these used 340 vCPU-hours."]}}